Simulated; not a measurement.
{"material": "amorphous SiO₂/largely crystalline HfO₂ with an oxide layer of 75% Yb and 25% Ti", "family": "dipole layers between amorphous silica and largely crystalline hafnia", "design": {"dopant": "Ti", "codopant": "Yb", "share": 75}, "added_cations_1e14_per_cm2": {"Ti": 1.81, "Yb": 5.44}, "method": "Learned potentials made this structure. NEP89 quenched the two films, and PET-MAD relaxed them, and then, with every mass set to 25 u, melted the middle of the stack at 5000 K, held it at 3200 K for 4.5 ps, cooled it to 1400 K in 9 ps and then to 100 K, and relaxed it. r²SCAN in VASP at 420 eV (PAW, Γ point, dipole correction) then relaxed it for up to 12 steps, towards 0.12 eV/Å. Atoms tagged 0 stayed where the potentials put them, and those tagged 2 moved as one body. A threshold shift is the vacuum step of a blank, which is the same stack with a layer of HfO₂, less this stack's. The learned potential is poor for open 4f shells, so it melted Lu in place of Yb, and only the DFT relaxation tells the two apart. There Yb is trivalent, with its 4f electrons held in the core, so their levels are left out of the gap. Our DFT code has no PAW file of Eu, Gd or Yb with 4f in the core, so VASP calculated these cells. The undoped ones are our DFT code's.", "check_against_measurements": "This method missed its check: for six elements, differences between mean shifts were 0.32 V off, where 0.25 was allowed and predicting no change gives 0.44. That supports a large change's direction, and not its size. The other quantities are unchecked. Measured with Ti alone, in other stacks: about +0.25 V for 1 nm of its oxide (Maeng et al., Applied Physics Letters 96, 082905, 2010). No measured shift was compared for Yb.", "limits": "There is no silicon channel, gate metal or fixed charge, and the layer was put at the interface by hand. The potentials have no explicit long-range electrostatics. PET-MAD's energies favour large dipoles more than r²SCAN's do, so it probably exaggerates differences between layers. The slab's free faces can set its gap. The melt's height is fixed by an assumed volume for each oxide, which the added thickness mostly repeats.", "note": "This is one small glass. Its step scatters from glass to glass by 0.6 to 1.2 V, depending on the layer, so only the mean of many is a prediction. A state's shares are of its weight inside VASP's PAW spheres, and another division would give other shares.", "zero_of_the_shifts": "The blank only adds HfO₂ to HfO₂, which should shift nothing, yet its vacuum step lies 0.26 ± 0.05 V from that of the stack with no layer, for an unknown cause. So the zero of these shifts is unsure by about that much, and those from the blank were mostly more negative than the measured ones. This layer's mean shift is negative from the blank and positive from the stack with no layer, so the calculation doesn't show which way it moves a threshold.", "threshold_shift_of_all_cells_V": {"mean": -0.137, "standard_error": 0.068, "cells": 126, "mean_from_the_stack_with_no_layer": 0.123}, "r2SCAN": {"vacuum_step_hafnia_less_silica_eV": -0.916, "slab_gap_eV": 2.998, "highest_filled_state_shares": {"O": 0.89, "Si": 0.0, "Hf": 0.08, "Yb": 0.03, "Ti": 0.0}, "lowest_empty_state_shares": {"O": 0.1, "Si": 0.01, "Hf": 0.0, "Yb": 0.01, "Ti": 0.87}, "threshold_shift_V": -0.728, "largest_force_left_eV_per_angstrom": 0.211, "dopants": {"Ti": {"effective_coordination_number": 3.7, "oxygen_bond_angstrom": 1.851, "share_of_its_oxygens_on_Si": 0.5, "share_of_its_oxygens_on_Hf": 0.25}, "Yb": {"effective_coordination_number": 4.98, "oxygen_bond_angstrom": 2.184, "share_of_its_oxygens_on_Si": 0.43, "share_of_its_oxygens_on_Hf": 0.64}}, "Si_O_Si_bridges": 41, "oxygens_on_one_Si": 14, "O_O_bonds": 0}, "structure_from_the_learned_potentials": {"cell_angstrom": [10.5, 10.5, 29.0], "elements": "O O O O O O Si Si Si O O O Si O Si Si Si Si O O O O O Si O O O Si O O Si O O O Si O O O Si O O Si O O O O O Si Si O Si O O O O O Si O O Si O Si O Si Si Si O O Si O O O O Hf Hf O Hf Hf O O Hf O O O Hf O O O O O O O Hf O Hf O O O O O Hf Hf O O O Hf Hf Hf O Hf O Hf O O O Hf O Hf O O O O O Hf O O O O O Hf O O Hf O Hf O O O Hf O O Hf Hf O Yb O O O Yb O Yb O O O O Yb Yb Ti O Yb O O O Ti O", "tags": "110011000000110100011000011101011011011011000001000010111000010101010111122221121222212121222121212221222112111121121212212111122212111111112212111111111111111111111", "positions_angstrom": [[9.864, 7.238, 12.503], [4.029, 1.56, 12.858], [2.245, 6.961, 5.921], [9.739, 0.756, 5.134], [9.868, 0.898, 10.364], [7.473, 10.373, 9.787], [4.377, 3.445, 6.702], [8.325, 4.834, 6.482], [2.793, 5.748, 6.849], [3.972, 4.904, 6.07], [1.731, 2.239, 8.772], [9.006, 8.667, 5.462], [2.702, 0.731, 12.365], [0.017, 7.416, 15.131], [6.05, 4.673, 8.71], [8.757, 10.156, 10.76], [5.438, 9.182, 6.538], [8.047, 7.608, 6.259], [8.058, 1.578, 6.905], [8.737, 0.018, 15.176], [3.289, 5.375, 10.785], [2.16, 9.079, 7.671], [0.265, 2.458, 6.711], [9.608, 6.411, 8.493], [4.755, 3.789, 8.262], [7.016, 4.09, 9.883], [9.02, 5.038, 14.263], [8.998, 7.081, 11.192], [3.973, 8.956, 5.863], [9.565, 6.049, 10.047], [6.451, 1.424, 6.782], [8.424, 10.086, 12.33], [9.624, 2.476, 13.955], [10.213, 9.863, 7.341], [9.094, 6.574, 15.047], [7.936, 7.494, 14.485], [1.187, 9.284, 5.264], [5.492, 6.028, 9.39], [8.409, 1.533, 14.691], [9.506, 5.06, 7.595], [3.883, 7.893, 10.289], [9.652, 4.003, 13.156], [5.422, 9.258, 8.181], [1.712, 4.614, 7.321], [3.032, 2.526, 6.588], [6.487, 8.022, 6.132], [5.645, 2.652, 6.07], [3.932, 6.398, 9.678], [9.346, 2.083, 6.045], [3.34, 6.514, 8.162], [2.411, 8.58, 6.135], [6.914, 4.845, 7.329], [2.414, 8.599, 14.854], [8.411, 7.38, 7.868], [1.057, 9.91, 9.572], [9.108, 8.551, 10.403], [0.98, 1.037, 9.845], [0.404, 7.352, 8.264], [8.251, 6.157, 5.545], [1.647, 2.975, 7.343], [6.047, 0.08, 5.979], [4.354, 9.065, 11.254], [5.942, 1.275, 8.315], [7.309, 4.624, 11.393], [10.173, 9.781, 5.72], [5.983, 10.415, 9.19], [8.738, 3.546, 5.561], [3.038, 9.648, 12.069], [0.667, 8.96, 8.285], [6.116, 3.969, 12.336], [0.689, 4.269, 12.838], [5.286, 8.567, 12.488], [0.462, 6.983, 18.082], [2.047, 4.528, 22.334], [9.044, 4.522, 22.34], [0.295, 0.386, 22.042], [0.3, 7.111, 23.435], [5.58, 5.52, 18.464], [5.524, 4.368, 20.209], [7.298, 5.637, 22.055], [1.73, 0.437, 18.08], [7.298, 0.388, 22.049], [5.549, 5.967, 23.866], [0.279, 3.108, 21.851], [3.796, 1.858, 23.435], [7.236, 4.112, 18.148], [2.045, 0.718, 23.852], [5.374, 1.833, 19.586], [5.544, 3.156, 23.819], [2.471, 6.241, 16.664], [2.055, 8.411, 23.798], [3.814, 8.36, 21.846], [0.291, 1.859, 23.434], [1.927, 1.406, 16.409], [3.805, 7.113, 23.434], [6.996, 6.76, 18.888], [9.051, 8.408, 23.812], [8.67, 3.877, 11.903], [2.051, 5.971, 23.858], [2.039, 3.158, 23.801], [5.55, 9.773, 22.33], [2.099, 5.692, 18.659], [9.047, 0.713, 23.86], [3.8, 0.388, 22.04], [5.555, 8.409, 23.81], [8.905, 0.355, 17.468], [7.471, 8.541, 19.649], [5.55, 4.522, 22.342], [4.976, 10.332, 10.463], [1.497, 7.989, 16.565], [2.085, 4.294, 20.246], [2.56, 5.284, 12.663], [5.542, 0.713, 23.858], [10.456, 1.454, 18.457], [1.952, 9.727, 20.153], [7.294, 1.859, 23.442], [7.831, 9.3, 17.848], [9.046, 9.772, 22.333], [0.465, 4.402, 18.289], [9.053, 5.966, 23.864], [3.804, 3.109, 21.853], [1.956, 7.157, 20.06], [3.802, 5.635, 22.05], [3.858, 3.004, 19.752], [5.513, 9.203, 20.094], [2.257, 1.854, 19.432], [9.163, 7.161, 19.972], [9.038, 3.156, 23.818], [7.292, 3.106, 21.857], [2.048, 9.777, 22.326], [0.214, 9.543, 17.659], [0.296, 5.634, 22.049], [3.606, 8.493, 19.696], [2.804, 9.105, 17.807], [0.404, 3.007, 19.677], [9.056, 3.945, 20.14], [4.068, 6.75, 18.858], [2.111, 7.135, 12.665], [0.238, 8.342, 19.711], [3.736, 4.224, 18.085], [0.294, 8.359, 21.849], [7.302, 7.113, 23.441], [7.13, 2.809, 19.728], [7.304, 8.357, 21.852], [0.807, 8.548, 13.324], [7.934, 1.348, 18.829], [7.032, 1.498, 13.782], [5.488, 3.335, 14.983], [3.859, 4.806, 15.752], [4.03, 6.111, 14.004], [7.11, 9.233, 13.882], [5.699, 5.528, 16.489], [5.255, 8.65, 15.004], [2.764, 3.798, 14.214], [7.57, 6.252, 11.526], [1.374, 2.29, 14.648], [9.067, 5.617, 18.576], [5.542, 2.579, 13.406], [9.154, 9.655, 20.23], [7.321, 4.261, 16.016], [1.542, 0.576, 13.484], [8.246, 2.253, 16.137], [1.993, 1.386, 11.069], [4.043, 7.993, 14.007], [8.708, 5.9, 16.484]]}, "structure_after_r2SCAN": {"cell_angstrom": [10.5, 10.5, 29.0], "elements": "O O O O O O Si Si Si O O O Si O Si Si Si Si O O O O O Si O O O Si O O Si O O O Si O O O Si O O Si O O O O O Si Si O Si O O O O O Si O O Si O Si O Si Si Si O O Si O O O O Hf Hf O Hf Hf O O Hf O O O Hf O O O O O O O Hf O Hf O O O O O Hf Hf O O O Hf Hf Hf O Hf O Hf O O O Hf O Hf O O O O O Hf O O O O O Hf O O Hf O Hf O O O Hf O O Hf Hf O Yb O O O Yb O Yb O O O O Yb Yb Ti O Yb O O O Ti O", "tags": "110011000000110100011000011101011011011011000001000010111000010101010111122221121222212121222121212221222112111121121212212111122212111111112212111111111111111111111", "positions_angstrom": [[9.652, 7.319, 12.572], [3.915, 1.782, 12.948], [2.245, 6.961, 5.921], [9.739, 0.756, 5.134], [9.9, 0.979, 10.286], [7.466, 10.39, 9.796], [4.377, 3.445, 6.702], [8.325, 4.834, 6.482], [2.793, 5.748, 6.849], [3.972, 4.904, 6.07], [1.731, 2.239, 8.772], [9.006, 8.667, 5.462], [2.697, 0.864, 12.387], [-0.116, 7.903, 15.029], [6.05, 4.673, 8.71], [8.785, 10.275, 10.737], [5.438, 9.182, 6.538], [8.047, 7.608, 6.259], [8.058, 1.578, 6.905], [8.584, 0.47, 15.149], [3.285, 5.53, 10.781], [2.16, 9.079, 7.671], [0.265, 2.458, 6.711], [9.608, 6.411, 8.493], [4.755, 3.789, 8.262], [6.996, 4.138, 9.915], [8.916, 5.408, 14.273], [8.909, 7.2, 11.179], [3.973, 8.956, 5.863], [9.53, 6.148, 10.067], [6.451, 1.424, 6.782], [8.52, 10.287, 12.323], [9.544, 2.84, 13.967], [10.213, 9.863, 7.341], [8.988, 7.024, 14.901], [7.784, 7.909, 14.373], [1.187, 9.284, 5.264], [5.499, 6.06, 9.345], [8.265, 1.976, 14.671], [9.506, 5.06, 7.595], [3.945, 7.999, 10.284], [9.574, 4.358, 13.201], [5.422, 9.258, 8.181], [1.712, 4.614, 7.321], [3.032, 2.526, 6.588], [6.487, 8.022, 6.132], [5.645, 2.652, 6.07], [3.964, 6.497, 9.661], [9.346, 2.083, 6.045], [3.34, 6.514, 8.162], [2.411, 8.58, 6.135], [6.914, 4.845, 7.329], [2.232, 9.02, 14.648], [8.411, 7.38, 7.868], [1.063, 9.911, 9.571], [9.174, 8.672, 10.43], [1.017, 1.05, 9.809], [0.404, 7.352, 8.264], [8.251, 6.157, 5.545], [1.647, 2.975, 7.343], [6.047, 0.08, 5.979], [4.418, 9.182, 11.241], [5.942, 1.275, 8.315], [7.21, 4.827, 11.381], [10.173, 9.781, 5.72], [5.985, 10.43, 9.18], [8.738, 3.546, 5.561], [3.168, 9.783, 12.188], [0.667, 8.96, 8.285], [5.985, 4.294, 12.337], [0.648, 4.558, 12.95], [5.385, 8.754, 12.451], [0.352, 7.666, 17.959], [1.931, 5.269, 22.164], [8.928, 5.263, 22.17], [0.179, 1.128, 21.873], [0.184, 7.852, 23.266], [5.476, 6.226, 18.31], [5.391, 5.105, 20.058], [7.182, 6.378, 21.886], [1.611, 1.116, 17.956], [7.182, 1.129, 21.88], [5.433, 6.709, 23.697], [0.163, 3.849, 21.682], [3.68, 2.6, 23.266], [7.12, 4.802, 18.036], [1.929, 1.46, 23.683], [5.265, 2.581, 19.391], [5.428, 3.897, 23.65], [2.356, 6.879, 16.535], [1.939, 9.152, 23.629], [3.698, 9.102, 21.677], [0.175, 2.601, 23.265], [1.867, 2.022, 16.252], [3.689, 7.854, 23.265], [6.884, 7.457, 18.733], [8.935, 9.15, 23.643], [8.596, 4.182, 11.949], [1.935, 6.713, 23.689], [1.922, 3.899, 23.632], [5.434, 10.514, 22.161], [1.991, 6.397, 18.529], [8.931, 1.454, 23.69], [3.683, 1.129, 21.871], [5.439, 9.151, 23.64], [8.781, 1.018, 17.456], [7.335, 9.227, 19.514], [5.434, 5.264, 22.173], [4.945, 10.46, 10.417], [1.37, 8.61, 16.43], [1.974, 5.011, 20.097], [2.494, 5.657, 12.599], [5.425, 1.454, 23.688], [10.376, 2.153, 18.319], [1.851, 10.454, 19.978], [7.178, 2.6, 23.272], [7.62, 10.019, 17.74], [8.93, 10.514, 22.163], [0.371, 5.096, 18.152], [8.937, 6.707, 23.694], [3.688, 3.85, 21.684], [1.85, 7.88, 19.911], [3.686, 6.376, 21.881], [3.744, 3.721, 19.607], [5.385, 9.905, 19.945], [2.157, 2.583, 19.244], [9.046, 7.893, 19.832], [8.921, 3.898, 23.648], [7.176, 3.847, 21.687], [1.932, 10.518, 22.157], [0.084, 10.227, 17.555], [0.18, 6.375, 21.88], [3.492, 9.186, 19.531], [2.659, 9.749, 17.636], [0.298, 3.716, 19.524], [8.958, 4.688, 19.998], [3.96, 7.442, 18.721], [1.803, 7.404, 12.416], [0.12, 9.055, 19.563], [3.62, 4.921, 17.944], [0.178, 9.1, 21.68], [7.186, 7.854, 23.272], [7.01, 3.532, 19.607], [7.188, 9.099, 21.682], [0.57, 8.829, 13.16], [7.892, 2.074, 18.822], [6.896, 1.95, 13.746], [5.411, 3.81, 15.035], [3.755, 5.346, 15.682], [3.829, 6.618, 13.906], [7.024, 9.671, 13.858], [5.576, 6.118, 16.335], [5.095, 9.289, 14.914], [2.919, 4.152, 14.043], [7.432, 6.459, 11.388], [1.4, 2.673, 14.385], [8.954, 6.326, 18.455], [5.323, 2.999, 13.481], [9.036, 10.379, 20.043], [7.212, 4.804, 15.942], [1.426, 0.812, 13.384], [8.086, 2.744, 16.096], [2.079, 1.366, 10.99], [3.925, 8.512, 13.925], [8.59, 6.454, 16.375]]}, "run_times": ["melt and quench of 2 cells with the learned potential PET-MAD, 64 runs (165 atoms): 2,220 to 6,643 s each on 4 vCPUs (AMD EPYC, Intel Xeon).", "r²SCAN relaxation in VASP, 127 runs (165 atoms): 1,233 to 15,288 s each on 16 vCPUs (AMD EPYC, Intel Xeon).", "HSE06 single point in VASP, 4 runs (165 atoms): 1,239 to 1,842 s each on 16 vCPUs (AMD EPYC, Intel Xeon)."]}